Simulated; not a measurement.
{"material": "amorphous Sb₁₀Te₉₀", "nominal_atomic_percent": {"Sb": 10.0, "Te": 90.0}, "how_its_cells_were_made": "A learned potential (a NEP) cooled 6 melts of about 100 atoms (starting temperature 1200 K) at 0.7 to 6.3 K/ps, under 0.3 GPa, and another, PET-MAD, annealed them. VASP, in r²SCAN+rVV10 without spin, then relaxed each glass's atoms and volume at 0 K. The melts were cooled under a load, which was chosen to bring six trial glasses near their measured densities. So fast a quench leaves more disorder than a real glass has, and the composition may really crystallise or unmix.", "cell": "Number 3 of 5. One cell's values scatter about the glass's.", "atoms_in_the_cell": {"Sb": 10, "Te": 90}, "structure": {"method": "A learned potential's quench, last relaxed in r²SCAN+rVV10 by our DFT code.", "cubic_cell_side_angstrom": 15.43, "positions_angstrom": {"Sb": [[10.01, 0.13, 1.3], [4.93, 2.99, 9.98], [13.79, 10.08, 9.65], [2.76, 5.33, 13.93], [9.74, 3.29, 8.81], [7.64, 8.26, 7.26], [6.44, 10.18, 13.89], [13.35, 12.72, 0.48], [14.77, 0.54, 5.68], [13.26, 6.36, 7.48]], "Te": [[14.3, 10.64, 14.23], [5.94, 5.43, 7.24], [12.15, 12.26, 10.68], [7.3, 2.46, 6.87], [14.53, 8.65, 0.76], [4.7, 5.53, 4.6], [11.23, 8.61, 8.51], [7.86, 13.87, 5.3], [1.24, 15.11, 11.09], [10.38, 5.27, 6.73], [1.02, 0.11, 3.44], [11.14, 1.19, 7.55], [6.29, 9.74, 10.44], [12.09, 3.47, 10.96], [12.66, 0.7, 11.37], [10.95, 3.91, 14.17], [2.91, 2.01, 4.47], [9.15, 4.14, 0.95], [2.06, 7.99, 14.78], [12.57, 14.54, 4.48], [3.59, 9.25, 5.11], [7.49, 12.61, 2.8], [10.03, 8.41, 1.46], [4.16, 13.41, 3.36], [1.5, 5.68, 11.4], [11.3, 6.98, 11.12], [0.6, 13.79, 7.08], [10.75, 8.01, 14.01], [6.36, 1.17, 1.49], [3.92, 2.49, 1.42], [3.73, 2.54, 12.49], [14.05, 11.58, 6.49], [2.89, 11.96, 5.41], [8.0, 5.88, 9.7], [7.34, 15.31, 8.17], [8.53, 2.43, 4.32], [8.6, 10.89, 7.88], [14.48, 14.91, 9.28], [1.86, 11.21, 1.88], [3.76, 5.54, 9.33], [10.67, 15.23, 14.0], [0.46, 7.82, 7.99], [4.34, 15.14, 13.62], [12.41, 9.86, 2.17], [7.28, 6.76, 0.7], [7.45, 2.33, 14.68], [7.08, 14.15, 11.7], [0.88, 6.06, 3.11], [0.73, 10.82, 11.27], [4.94, 9.17, 7.87], [2.4, 0.54, 0.01], [12.82, 5.91, 14.69], [11.63, 9.88, 5.87], [12.62, 1.03, 1.88], [6.3, 11.91, 6.7], [14.33, 3.84, 9.3], [13.19, 1.19, 14.44], [14.49, 4.46, 5.5], [11.17, 3.35, 4.9], [4.48, 12.5, 10.37], [13.12, 7.71, 4.94], [9.7, 11.29, 14.02], [1.35, 4.63, 7.27], [7.93, 7.31, 13.39], [3.09, 7.18, 1.81], [5.28, 0.02, 4.89], [7.35, 6.11, 3.86], [4.22, 9.05, 12.26], [5.86, 9.33, 1.03], [13.9, 7.97, 11.54], [0.48, 3.58, 1.84], [9.71, 11.09, 11.27], [2.41, 11.06, 9.07], [3.47, 14.99, 9.49], [7.55, 8.81, 4.5], [4.78, 12.6, 15.03], [15.34, 4.29, 14.7], [10.14, 12.79, 2.05], [5.25, 6.38, 12.52], [15.03, 12.62, 2.78], [14.95, 14.41, 14.27], [12.08, 13.42, 7.06], [8.05, 13.7, 14.21], [2.18, 1.94, 7.23], [1.03, 2.78, 11.09], [9.69, 0.06, 9.7], [7.16, 3.96, 11.51], [10.76, 6.0, 2.72], [2.11, 11.73, 14.6], [0.62, 8.67, 5.36]]}}, "density": {"method": "The volume that VASP's r²SCAN+rVV10 gave after the learned potential's quench.", "known_error": "It was about 4% under the measured density in 32 chalcogenide glasses and films.", "g_per_cm3": 5.74}, "thermal_conductivity": {"method": "Calculated by the harmonic theory of Allen and Feldman, in r²SCAN+rVV10 without spin, by our plane-wave PAW DFT code. That relaxed the cell's atoms again at its volume, to 0.003 eV/Å, and found its force constants by perturbation theory, at 300 eV and Γ. They were interpolated to 4×4×4 wavevectors, with the long-ranged forces of the Born charges. A mode's diffusivity sums its couplings to the others by the heat flux, and we gave that sum's delta function a Gaussian's standard deviation of 0.25 meV, which is four spacings of the lower half of the modes. The modes have Bose–Einstein statistics, and the structure is frozen at every temperature. Anharmonicity, the long free paths of sound waves, any electrons' heat and a film's interfaces are left out.", "known_error": "It usually reads low, and it failed its check on changes. For about 35 chalcogenide glasses and films at room temperature, it gave a median of about 0.75 of the measured value, and 0.6 to 1.15 for eight in ten. Most bulk selenides read about 0.7, as did Ge₂Sb₂Te₅, the best-measured film, while one laboratory's films and two Te-rich glasses mostly read high. It followed the changes among bulk Ge–Ga–Se glasses, but among like tellurides it did worse than assuming none. Other temperatures are unchecked, and many such glasses soften or crystallise below 600 K.", "cautions": ["Some of these results are doubtful; see the notes after them."], "at_300_k_w_per_m_k": 0.155, "along_x_y_and_z_at_300_k_w_per_m_k": [0.168, 0.141, 0.157], "by_temperature_w_per_m_k": {"100 K": 0.146, "150 K": 0.151, "200 K": 0.154, "250 K": 0.155, "300 K": 0.155, "400 K": 0.156, "500 K": 0.156, "600 K": 0.156}, "notes_on_the_results": {"cautions": ["In this cell, some interpolated modes away from Γ are imaginary, and are left out."]}}, "dielectric_response": {"method": "Perturbation theory in r²SCAN+rVV10 by our DFT code, on one shifted k-point, with the ions' part from the harmonic modes at Γ. One soft mode can dominate that part in a cell.", "known_error": "These weren't checked against measurements, and defect levels in a quenched cell's gap can inflate them. In 99 chalcogenide cells the electronic constant was a median 6% above that of a method in VASP, and the static one 9%. In this cell, the program warned that the k-points may be too few for this response.", "electronic_dielectric_constant": 22.4, "static_dielectric_constant": 74.0, "mean_born_charges_e": {"Sb": 3.48, "Te": -0.39}}, "notes_on_the_results": {"remarks": ["5 of the 6 melts showed Bragg peaks at first, and ended amorphous only when cooled again, faster.", "One melt gave no relaxation. The relaxation stalled."]}, "run_times": ["r²SCAN+rVV10 relaxation, perturbation theory with a field and Allen–Feldman sums in our DFT code (100 atoms): 4,177 s on 16 vCPUs (AMD EPYC)."]}